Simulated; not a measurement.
{"formula": "AgIn5S8", "space_group": "C2", "property": "electric field gradients and quadrupole couplings", "method": {"name": "r²SCAN+rVV10", "program": "dft", "known_error": "In our tests on 74 crystals, 83 quadrupole couplings of various elements lay typically 10% from the measured ones, and within 25% four times in five, though small ones can be far off."}, "notes": ["The gradients are for atoms at rest. Vzz is the tensor's principal value of largest size. A coupling is the size of eQVzz/h, for the isotope's tabulated quadrupole moment Q (Stone, IAEA, INDC(NDS)-0833, 2021). A site's number counts its element's sites in the structure's order.", "Spin–orbit coupling is left out, which can move the gradients at and beside In. In our tests it moved some heavy elements' by next to nothing, and Bi's in Bi₂Se₃ by over half.", "The remaining notes are on the crystal's structure and ground state.", "r²SCAN+rVV10 puts Cu's and Ag's filled d levels too high, so such a compound's gap is typically 0.6 to 1.1 eV too narrow, and can close."], "caution": "Some of these results are doubtful; see the notes after them.", "values": {"sites": {"Ag": {"Vzz_1e21_V_per_m2": 1.53, "asymmetry": 0.51}, "In1": {"Vzz_1e21_V_per_m2": 8.19, "asymmetry": 0.99, "isotope": "115In", "quadrupole_coupling_size_MHz": 153, "highest_NQR_line_MHz": 23.3}, "In2": {"Vzz_1e21_V_per_m2": 8.31, "asymmetry": 0.72, "Vzz_axis": "at 89° to its shortest bond (to S)", "isotope": "115In", "quadrupole_coupling_size_MHz": 155, "highest_NQR_line_MHz": 24.7}, "In3": {"Vzz_1e21_V_per_m2": -1.71, "asymmetry": 0.56, "Vzz_axis": "along a", "isotope": "115In", "quadrupole_coupling_size_MHz": 31.8, "highest_NQR_line_MHz": 5.17}, "In4": {"Vzz_1e21_V_per_m2": -8.52, "asymmetry": 0.86, "Vzz_axis": "at 34° to its shortest bond (to S)", "isotope": "115In", "quadrupole_coupling_size_MHz": 159, "highest_NQR_line_MHz": 24.9}, "S1": {"Vzz_1e21_V_per_m2": -8.3, "asymmetry": 0.18, "isotope": "33S", "quadrupole_coupling_size_MHz": 13.9, "highest_NQR_line_MHz": 7.0}, "S2": {"Vzz_1e21_V_per_m2": -9.08, "asymmetry": 0.6, "isotope": "33S", "quadrupole_coupling_size_MHz": 15.2, "highest_NQR_line_MHz": 8.07}, "S3": {"Vzz_1e21_V_per_m2": -8.44, "asymmetry": 0.26, "isotope": "33S", "quadrupole_coupling_size_MHz": 14.2, "highest_NQR_line_MHz": 7.16}, "S4": {"Vzz_1e21_V_per_m2": -10.5, "asymmetry": 0.47, "isotope": "33S", "quadrupole_coupling_size_MHz": 17.6, "highest_NQR_line_MHz": 9.09}}}, "structure": {"cell": {"a": 7.953, "b": 11.136, "c": 7.97, "beta": 90.45}, "sites": [["Ag", "2a", 0, 0, 0], ["In", "2a", 0, 0.4814, 0], ["In", "2b", 0, 0.0067, 0.5], ["In", "2b", 0, 0.4903, 0.5], ["In", "4c", 0.2383, 0.2426, 0.2394], ["S", "4c", 0.0086, 0.6235, 0.2487], ["S", "4c", 0.0263, 0.134, 0.7463], ["S", "4c", 0.244, 0.8627, 0.4899], ["S", "4c", 0.2481, 0.858, 0.0194]], "relaxed_in": "r²SCAN+rVV10", "starting_structure": "a guess, made by putting other elements into another crystal's structure, and relaxing or resizing it with learned potentials"}, "ground_state": {"method": "r²SCAN+rVV10", "program": "dft", "energy_above_hull_meV_per_atom": 64, "magnetic_order": "none"}, "notes_on_the_results": {"notes": ["By Löwdin's projections, In1's p orbital along the axis of Vzz holds 0.48 electrons, and the two across it 0.52 each on average; In2's p orbital along the axis of Vzz holds 0.48 electrons, and the two across it 0.52 each on average; In4's p orbital along the axis of Vzz holds 0.53 electrons, and the two across it 0.50 each on average. These counts move charge from anions to cations, so they compare only between sites with like neighbours, and to about 0.03 electron. In our tests an imbalance of under 0.2 electron followed the gradient poorly.", "Where the asymmetry is near 1, Vzz's sign and axis say little.", "The remaining notes are on the crystal's structure and ground state.", "The crystal lies 64 meV per atom above another structure of this formula, one from the Materials Project in space group F-43m."]}, "run_times": {"this_property": ["r²SCAN+rVV10 single point with electric field gradients (14 atoms, 128 k-points): 15 s on 16 vCPUs (AMD EPYC).", "r²SCAN+rVV10 single point (14 atoms, 128 k-points): 20 s on 16 vCPUs (AMD EPYC).", "Together these used 9.3 vCPU-minutes."]}}